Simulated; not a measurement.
{"formula": "CsCeSn2Br8", "space_group": "P-1", "property": "band gap", "method": {"name": "HSE06, without phonons or spin–orbit coupling", "program": "dft", "known_error": "We have no test on such magnets, and in our tests on 44 magnetic insulators of 3d metals HSE06 missed the measured gap by 0.7 eV on average."}, "notes": ["The least direct gap is taken within one spin.", "Spin–orbit coupling, which is left out, splits a partly filled f shell, and may change this gap markedly.", "Coordinates of k are in the reciprocal axes of the conventional cell.", "The remaining notes are on the crystal's structure and ground state.", "r²SCAN+U can choose the wrong magnetic order, or give one to a crystal that really has none."], "caution": "The crystal's structure or ground state is in some doubt; see the notes after the results.", "structure": {"cell": {"a": 6.687, "b": 7.237, "c": 10.098, "alpha": 82.13, "beta": 86.21, "gamma": 88.5}, "sites": [["Cs", "1a", 0, 0, 0], ["Ce", "1b", 0, 0, 0.5], ["Sn", "2i", 0.4961, 0.4967, 0.2534], ["Br", "2i", 0.2511, 0.3409, 0.4704], ["Br", "2i", 0.2483, 0.8473, 0.2954], ["Br", "2i", 0.2653, 0.8527, 0.7108], ["Br", "2i", 0.2458, 0.4124, 0.0792]], "relaxed_in": "r²SCAN+U (U = 1 eV on Ce)", "starting_structure": "a calculated one from the Alexandria database"}, "values": {"band_gap_eV": 3.7, "gap_type": "between opposite spins", "valence_top_at": "zone-boundary point k = (0, 0.5, 0.5)", "conduction_bottom_at": "zone-boundary point k = (0, 0.5, 0)", "least_direct_gap_eV": 3.87, "least_direct_gap_at": "zone-boundary point k = (0, 0.5, 0.5)", "band_gap_with_spin_orbit_eV": null, "sizes_of_the_largest_moments_within_atomic_spheres_μB": {"Ce": 0.99}}, "ground_state": {"method": "r²SCAN+U", "program": "dft", "energy_above_hull_meV_per_atom": 64, "band_gap_eV": 2.08, "band_gap_with_spin_orbit_eV": 2.01, "magnetic_order": "ferromagnetic", "kind_of_order_is_decided_in_this_method": false}, "notes_on_the_results": {"notes": ["The valence top is in the minority spin, and the conduction bottom in the other.", "HSE06 with spin–orbit coupling isn't set up here for magnets. The change that the coupling makes in r²SCAN+U would leave a gap of 3.62 eV, but what it does to this partly filled shell there needn't hold in HSE06.", "The remaining notes are on the crystal's structure and ground state.", "The magnetic order is undecided, since the lowest states are too close to rank with confidence.", "The magnetic order is in doubt, since the runs that ranked the orders may have filled the orbitals differently."]}, "run_times": {"this_property": ["HSE06 single point with band energies, with its SCF unconverged (12 atoms, 18 k-points, bands at 7 k-points, spin-polarised): 2.1 min on 16 vCPUs (Intel Xeon).", "HSE06 single point with band energies (12 atoms, 18 k-points, bands at 7 k-points, spin-polarised): 10 min on 16 vCPUs (Intel Xeon).", "Together these used 3.2 vCPU-hours."]}}